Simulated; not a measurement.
{"formula": "ZnIn2GeN4", "space_group": "I-42m", "property": "quasiparticle band gap", "method": {"name": "G₀W₀ from r²SCAN with the DFT code's correction for the incomplete basis and the self-energy's off-diagonal terms, without phonons or spin–orbit coupling, but for the values that name the coupling", "program": "The DFT code, with the basis correction and the off-diagonal terms from", "known_error": "In our tests on 8 compounds of Zn, G₀W₀ from r²SCAN with the basis correction and the self-energy's diagonal alone missed 4 measured band gaps by 0.3 eV on average (by 11% in the median) and by 0.6 at worst, and was too wide in 3 and too narrow in 1. It lay from 0.13 eV below to 1.20 eV above the 4 measured optical gaps, which excitons can lower, and differed from them by 18% in the median. Spin–orbit coupling was included in those tests. This record also has the off-diagonal terms, which usually narrow the gaps of Zn's oxides. With them and with spin–orbit coupling, in 3 compounds of Zn, G₀W₀ from r²SCAN missed 3 measured band gaps by 0.2 eV on average (by 9% in the median) and by 0.3 at worst, and was too wide in 2 and too narrow in 1."}, "notes": ["For the gap with spin–orbit coupling, each band edge is moved as the coupling moves it in r²SCAN."], "structure": {"cell": {"a": 4.774, "c": 9.396}, "sites": [["Zn", "2a", 0, 0, 0], ["In", "4d", 0, 0.5, 0.25], ["Ge", "2b", 0, 0, 0.5], ["N", "8i", 0.2318, 0.2318, 0.3896]], "relaxed_in": "r²SCAN", "starting_structure": "a calculated one from the Alexandria database"}, "values": {"band_gap_eV": 1.61, "gap_type": "direct", "valence_top_at": "Γ", "conduction_bottom_at": "Γ", "least_direct_gap_eV": 1.61, "numerical_error_eV": 0.25, "quasiparticle_weight_at_valence_top": 0.75, "quasiparticle_weight_at_conduction_bottom": 0.79, "gap_between_the_same_states_in_r²SCAN_eV": 0.77, "gap_between_the_same_states_with_bare_exchange_eV": 7.3, "band_gap_with_spin_orbit_eV": 1.61, "least_direct_gap_with_spin_orbit_eV": 1.61}, "ground_state": {"method": "r²SCAN", "program": "dft", "energy_above_hull_meV_per_atom": 47, "band_gap_eV": 0.77, "magnetic_order": "none"}, "notes_on_the_results": {"notes": ["On 256 k-points, with the screening and the empty bands cut off at 100 eV, G₀W₀'s gap is an unconverged 1.28 eV between the two states that form the edges with the basis correction, but before the bands mix. Extrapolating the mesh, from 128 and 256 points, changes that by +0.05 eV. The DFT code's own correction for the incomplete basis, taken from two further runs on that finer mesh, one without it and one with it and with the program's own choice of bands and screening cutoff, changes it by +0.31 eV. The self-energy's off-diagonal terms, which let the bands mix, are from one more run on that mesh, and change the gap by −0.02 eV. The numerical error is about ±0.25 eV, mostly from the basis. The basis's share of that error isn't measured for this crystal, but is taken as 40% of the correction, and at least 0.25 eV. That of the mixing isn't estimated, and is left out.", "Where r²SCAN mixes Zn's filled 3d levels into the valence top, the off-diagonal terms can undo part of that and raise the top, though no second code has checked by how much.", "The weights Z, the gaps between the same states and any remark on the bands' order are for the states before they mix.", "The compact d levels of Zn converge very slowly with the basis in GW, so where they form a band edge, the gap rests on the DFT code's correction for that basis, and may be off by a few tenths of an eV. Its accuracy isn't established for Zn, where the error may be larger.", "Spin–orbit coupling changes r²SCAN's gap by under 0.02 eV.", "The quasiparticle equation is linearised, but for the off-diagonal terms' effect, which is the difference between its roots with and without them. The weights Z are from the runs without the basis correction.", "The DFT code gives the quasiparticle levels and their correction for the basis, and our own scripts extrapolate them in k-points and interpolate them onto a denser mesh of k-points."]}, "run_times": {"this_property": ["G₀W₀@r²SCAN quasiparticle energies with their ground state, 2 runs (8 atoms, 279 bands, 100 eV screening cutoff): 15 s (4×4×4 k-mesh) and 48 s (128 k-points) on 4 vCPUs (AMD EPYC).", "G₀W₀@r²SCAN quasiparticle energies with their ground state (8 atoms, 256 k-points, 279 bands, 100 eV screening cutoff): 37 s on 16 vCPUs (AMD EPYC).", "G₀W₀@r²SCAN quasiparticle energies without the basis correction, with their ground state (8 atoms, 256 k-points, 279 bands, 100 eV screening cutoff): 6.9 min on 4 vCPUs (Intel Xeon).", "G₀W₀@r²SCAN quasiparticle energies with the basis correction, with their ground state (8 atoms, 256 k-points, 188 bands, 100 eV screening cutoff): 8.5 min on 4 vCPUs (Intel Xeon).", "G₀W₀@r²SCAN quasiparticle energies with the basis correction and off-diagonal terms, with their ground state (8 atoms, 256 k-points, 188 bands, 100 eV screening cutoff): 3.9 min on 4 vCPUs (Intel Xeon).", "r²SCAN+SOC single point with band energies (8 atoms, 128 k-points, with a search for the band edges over many further k-points): 30 s on 4 vCPUs (Intel Xeon Platinum 8488C).", "Together these used 93 vCPU-minutes."]}}